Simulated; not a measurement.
{"formula": "RbIn2PaBr8", "space_group": "P2/m", "property": "relaxed structure and formation energy", "method": {"name": "r²SCAN+rVV10", "program": "dft", "known_error": "On compounds of Pa to Cm in our tests, with or without rVV10, it missed over 50 measured formation enthalpies by 0.07 to 0.08 eV per atom and 147 volumes by 2.2% on average. Its competing phases and elements may have used any of our builds. Put on one zero, their energies agreed within 0.13 meV per atom in nine of ten, but about one magnetic run in fifty ended in another state."}, "notes": ["The values with spin–orbit coupling rest on a further run, with no atom moved. All the others leave it out. With Pa to Cm we haven't tested the coupling's effect on the formation energy against measurement, and it can differ much between functionals and between programs.", "The hull is built from a list of measured and predicted phases of these elements, in the same method. Most of those were relaxed by a learned potential and then loosely by DFT, which in a few left the potential's cell as it was.", "In our tests the cohesive energies of Th to Cm missed by up to 1 eV per atom.", "A label such as Br1 counts that element's sites, in the structure's order.", "Our list of phases has no other structure of this formula, so none was compared.", "Few compounds of Pa have been made, so a missing competing phase is likelier than usual.", "Protactinium has no stable isotope, so this crystal is radioactive.", "Where empty 5f levels set the gap, that in r²SCAN+rVV10 can be far narrower than a hybrid functional's, and we haven't tested it against measurement.", "With spin–orbit coupling a gap in r²SCAN+rVV10 is usually too narrow, so it needn't be nearer the real one than the gap without."], "caution": "Some of these results are doubtful; see the notes after them.", "structure": {"cell": {"a": 6.276, "b": 9.851, "c": 7.766, "beta": 110.36}, "sites": [["Rb", "1a", 0, 0, 0], ["In", "2l", 0.5, 0.2224, 0.5], ["Pa", "1b", 0, 0.5, 0], ["Br", "2m", 0.5658, 0, 0.2684], ["Br", "2n", 0.4401, 0.5, 0.2131], ["Br", "4o", 0.0498, 0.3002, 0.7717]], "relaxed_in": "r²SCAN+rVV10", "before_relaxation": {"source": "a calculated one from the Alexandria database", "space_group": "P2/m", "cell": {"a": 7.475, "b": 9.819, "c": 7.533, "beta": 90.8}, "sites": [["Rb", "1a", 0, 0, 0], ["In", "2l", 0.5, 0.2264, 0.5], ["Pa", "1b", 0, 0.5, 0], ["Br", "2m", 0.3641, 0, 0.2765], ["Br", "2n", 0.3088, 0.5, 0.1903], ["Br", "4o", 0.1325, 0.3026, 0.7801]]}}, "values": {"formation_energy_eV_per_atom": -1.343, "energy_above_hull_meV_per_atom": 79, "cohesive_energy_eV_per_atom": 3.41, "band_gap_eV": 0.76, "gap_is_direct": false, "least_direct_gap_eV": 0.77, "density_g_per_cm3": 4.37, "volume_Å3_per_atom": 37.51, "magnetic_order": "none", "formation_energy_with_spin_orbit_eV_per_atom": -1.346, "band_gap_with_spin_orbit_eV": 0.61, "least_direct_gap_with_spin_orbit_eV": 0.63, "dimensions_of_bonding": 3, "is_polar": false, "nearest_neighbours_Å": {"Pa–Br": 2.68, "In–Br": 2.95, "Rb–Br": 3.44}, "neighbours": {"Rb": "8 Br (2 at 3.44, 4 at 3.52 and 2 at 3.97 Å)", "In": "6 Br (2 at 2.95, 2 at 3.45 and 2 at 3.46 Å, the nearest two 84° apart) [2 more Br at 4.14 Å]", "Pa": "6 Br (2 at 2.68 and 4 at 2.74 Å) [PaBr₆ octahedron, angles 86 to 94°]", "Br1": "2 In at 2.95 Å (96° apart) and 2 Rb at 3.44 and 3.97 Å", "Br2": "1 Pa at 2.68 Å and 2 In at 3.46 Å", "Br3": "1 Pa at 2.74 Å, 1 In at 3.45 Å and 1 Rb at 3.52 Å"}, "lowest_mixture_of_other_formulas": [{"formula": "In2PaBr6", "space_group": "P2_1/c", "share_of_atoms": 0.375, "formation_energy_eV_per_atom": -1.282, "structure_is_from": "Alexandria"}, {"formula": "Rb2PaBr6", "space_group": "P2_1/c", "share_of_atoms": 0.375, "formation_energy_eV_per_atom": -1.897, "structure_is_from": "Alexandria"}, {"formula": "InBr3", "space_group": "C2/m", "share_of_atoms": 0.167, "formation_energy_eV_per_atom": -1.007, "structure_is_from": "the Materials Project"}, {"formula": "InBr", "space_group": "Cmcm", "share_of_atoms": 0.083, "formation_energy_eV_per_atom": -0.741, "structure_is_from": "the Materials Project"}], "energy_above_that_mixture_meV_per_atom": 79}, "notes_on_the_results": {"notes": ["DFT reaches this structure both by itself and after a learned potential has taken the relaxation's first steps. No distortion of lower symmetry was looked for, except any that an order of spins or orbitals brings, so the crystal may be unstable against one.", "The crystal's relaxation moved far from the starting structure.", "Through its 6 Br, In shares edges with 2 In and 2 Pa. Through its 6 Br, Pa shares edges with 4 In. That count leaves out Rb.", "The crystal's strongest bonds, judged by their lengths, formed layers before its relaxation, and now form a three-dimensional network. A bond that joins them, Rb–Br, has shortened from 5.22 to 3.97 Å.", "The formation energy is relative to bcc Rb, fcc In, tetragonal Pa and solid Br₂.", "No moments survive from a start with parallel spins.", "The band gap is indirect, from a point near k = (0.21, 0, −0.29) to the zone-boundary point k = (0.5, 0, −0.5). At their nearest, the two edges' k-points lie 0.30 Å⁻¹ apart. The least direct gap lies at a point near k = (0.21, 0, −0.29). Here k is in the reciprocal axes of the conventional cell.", "Spin–orbit coupling changes the gap by at most a third, and on average narrows the direct gaps by under a third of the least one, so the bands are taken not to be inverted by it."]}, "run_times": {"relaxation_and_ground_state": ["The learned potential PET-MAD, first guess at the structure, which DFT may not use (12 atoms): 16 s on 4 vCPUs (AMD EPYC).", "r²SCAN+rVV10 single point, 2 runs (12 atoms): 8 s (36 k-points) and 25 s (20 k-points, spin-polarised) on 4 vCPUs.", "r²SCAN+rVV10 single point, 3 runs (12 atoms): from 8 s (3×3×3 k-mesh, spin-polarised) to 15 s (96 k-points) on 16 vCPUs (Intel Xeon), summing to 37 s.", "r²SCAN+rVV10 relaxation, 5 runs (12 atoms): from 8 s (108 k-points, 2 steps) to 23 s (40 k-points, 10 steps) on 16 vCPUs, summing to 80 s.", "r²SCAN+rVV10 single point with band energies, 2 runs (12 atoms, 48 k-points): 11 s (bands at 125 k-points) and 15 s (bands at 35 k-points) on 16 vCPUs.", "r²SCAN+rVV10+SOC single point with band energies, 2 runs (12 atoms, 36 k-points): 19 s (bands at 13 k-points) and 20 s (with a search for the band edges over many further k-points) on 16 vCPUs (Intel Xeon).", "Together these used 52 vCPU-minutes."]}}